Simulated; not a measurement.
{"formula": "YbFe2O4", "space_group": "R-3m", "property": "a calculation that gave no result", "of": "relaxed structure and ground state", "method": {"name": "HSE06", "program": "dft", "in_general": "The crystal is relaxed with density functional theory in a plane-wave PAW code, using HSE06, a hybrid functional with a quarter of exact exchange at short range, with spin. DFT starts from a learned potential's guess (PET-MAD or PET-OMat) where that lies near the starting structure, and from the starting structure too where the guess goes far. A few collinear magnetic orders are tried wherever a moment survives, and the relaxation keeps the starting symmetry unless such an order lowers it. All this is at 0 K, for perfectly ordered crystals, without zero-point energy, spin–orbit coupling, a Hubbard U or long-range dispersion forces. Here r²SCAN relaxes each crystal first and searches its magnetic orders. HSE06 then relaxes it again on a coarser k-mesh, and its energy is corrected to the usual mesh by the change that r²SCAN shows between the two. That leaves an error of about 2 meV per atom in an insulator, and up to 20 in a metal. Where both functionals give a crystal no moments and a gap of over 0.15 eV, and r²SCAN shows that the coarser mesh displaces its structure, that is corrected in the same way."}, "notes": ["Its times may leave out other runs that it had begun."], "structure": {"relaxed_in": null, "starting_structure": "a measured one from the Crystallography Open Database", "before_relaxation": {"space_group": "R-3m", "cell": {"a": 3.455, "c": 25.054}, "sites": [["Yb", "3a", 0, 0, 0], ["Fe", "6c", 0, 0, 0.215], ["O", "6c", 0, 0, 0.1292], ["O", "6c", 0, 0, 0.2925]]}}, "notes_on_the_results": {"notes": ["The electrons did not reach self-consistency."]}, "run_times": {"this_calculation": ["r²SCAN single point, 15 runs: from 5 s (7 atoms, 338 k-points, light settings) to 7.0 min (14 atoms, 169 k-points, spin-polarised, light settings) on 4 vCPUs, summing to 23 min.", "r²SCAN single point, 7 runs (14 atoms, 196 k-points, spin-polarised, light settings): 38 s to 9.9 min each on 16 vCPUs, summing to 18 min.", "r²SCAN single point, 3 runs (14 atoms, 588 k-points, spin-polarised): 4.4 to 20 min each on 32 vCPUs, summing to 36 min.", "r²SCAN relaxation, 4 runs (spin-polarised): from 42 s (7 atoms, 578 k-points, 7 steps) to 22 min (14 atoms, 240 k-points, 8 steps) on 16 vCPUs (AMD EPYC), summing to 59 min.", "r²SCAN relaxation (14 atoms, 588 k-points, spin-polarised, 9 steps): 15 min on 32 vCPUs (AMD EPYC).", "r²SCAN relaxation, with its SCF unconverged, 4 runs (14 atoms, spin-polarised): from 92 s (240 k-points) to 2.5 min (588 k-points) on 16 vCPUs (AMD EPYC), summing to 7.4 min.", "r²SCAN+U single point, 14 runs: from 10 s (7 atoms, 338 k-points, light settings) to 10 min (14 atoms, 36 k-points, spin-polarised, light settings) on 4 vCPUs, summing to 40 min.", "r²SCAN+U single point, 7 runs (14 atoms, spin-polarised, light settings): from 55 s to 8.7 min (both of those: 196 k-points) on 16 vCPUs, summing to 28 min.", "r²SCAN+U single point (14 atoms, 588 k-points, spin-polarised): 12 min on 32 vCPUs (Intel Xeon).", "r²SCAN+U search for the lowest filling of the orbitals, 2 runs (spin-polarised, light settings): 60 s (7 atoms, 49 k-points) and 3.3 min (14 atoms, 18 k-points) on 4 vCPUs.", "r²SCAN+U single point, with its SCF unconverged (14 atoms, 588 k-points, spin-polarised): 7.1 min on 16 vCPUs (AMD EPYC).", "HSE06 single point, with its SCF unconverged, 2 runs (14 atoms, 100 k-points, spin-polarised): 66 s to 3.2 min each on 16 vCPUs (AMD EPYC).", "PBEsol+U single point, 4 runs (spin-polarised): from 28 s (7 atoms, 49 k-points) to 2.9 min (14 atoms, 25 k-points) on 4 vCPUs (Intel Xeon), summing to 6.1 min.", "PBEsol+U search for the lowest filling of the orbitals, 2 runs (spin-polarised, light settings): 3.3 min (7 atoms, 49 k-points) and 4.5 min (14 atoms, 25 k-points) on 4 vCPUs (Intel Xeon).", "HSE06 single point, 3 runs (spin-polarised): from 2.6 min (7 atoms, 200 k-points) to 22 min (14 atoms, 100 k-points) on 16 vCPUs (AMD EPYC), summing to 29 min.", "HSE06 relaxation, with its SCF unconverged, 2 runs (14 atoms, 100 k-points, spin-polarised): 51 s to 2.3 min each on 16 vCPUs (AMD EPYC).", "Together these used 81 vCPU-hours."]}}